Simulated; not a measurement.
{"formula": "Sc3InP", "space_group": "Pm-3m", "property": "orbital make-up of the electronic states", "method": {"name": "r²SCAN, with Löwdin's projections of the states", "program": "our DFT code", "known_error": "In our tests on 61 crystals, our DFT code and VASP agreed within 0.05 eV on a centre and 1 point on a share nine times in ten, but another choice of orbitals often changes a share by 10 to 60% of itself, and typically moves a centre by 0.1 eV, or by 0.3 for an early metal's d and 0.7 for a metal's p."}, "notes": ["Our DFT code projects the states on free atoms' orbitals, made orthogonal by Löwdin's method, and our own script averages over energy, so counts and shares are approximate.", "A shell's centre is the mean energy of the middle 80% of its filled states, over all its element's atoms, and its marks are the means around their 10% and 90% points. Its count includes its share of the bonds, so a formally empty shell has one too.", "Energies are from the Fermi level, and states are counted down to −17 eV. A shell may have gaps between its marks, so its centre is a mean and needn't be a level. Weight in a distant band can pull a mark far out, and the centre too.", "Densities of states are of both spins, and are converged to about 5%, except beside narrow peaks and in dips. Those at the Fermi level are averaged over about 0.1 eV, so beside a steep edge they take in its tail.", "The rest of the states lies in shells that aren't named, such as most elements' outer s, or in no orbital, as between the atoms. Most metals' empty p shells aren't projected on, so their neighbours' counts and shares take in part of that weight.", "The d shell of Sc is wide enough to take in part of the neighbours' states, so its weight in the filled states and at the Fermi level can be too high.", "These states are calculated without spin–orbit coupling, which would split In 5p."], "values": {"filled_shells": {"Sc 3d": {"electrons_per_atom": 1.9, "centre_eV": -1.94, "lower_mark_eV": -5.9, "upper_mark_eV": -0.3}, "In 5s": {"electrons_per_atom": 1.4, "centre_eV": -5.39, "lower_mark_eV": -6.1, "upper_mark_eV": -3.8}, "In 5p": {"electrons_per_atom": 2.8, "centre_eV": -1.45, "lower_mark_eV": -3.5, "upper_mark_eV": -0.8}, "P 3p": {"electrons_per_atom": 4.0, "centre_eV": -3.9, "lower_mark_eV": -5.2, "upper_mark_eV": -2.9}}, "states_at_the_fermi_level_per_eV_per_atom": 0.44, "mean_states_per_eV_per_atom_in_ranges_from_the_fermi_level": {"−1.5 to 0 eV": 0.69, "−0.3 to 0 eV": 0.42, "0 to 0.3 eV": 0.47, "0 to 1.5 eV": 1.03}, "shares_at_the_fermi_level_percent": {"Sc 3d": 90, "P 3p": 2, "the rest": 8}, "states_at_the_fermi_level_per_eV_per_atom_of_its_element": {"Sc 3d": 0.66, "In 5s": 0.0, "In 5p": 0.006, "P 3p": 0.038}}, "structure": {"cell": {"a": 4.882}, "sites": [["Sc", "3c", 0, 0.5, 0.5], ["In", "1a", 0, 0, 0], ["P", "1b", 0.5, 0.5, 0.5]], "relaxed_in": "r²SCAN", "starting_structure": "a calculated one from the Alexandria database"}, "ground_state": {"method": "r²SCAN", "program": "our DFT code", "energy_above_hull_meV_per_atom": 106, "magnetic_order": "none"}, "notes_on_the_results": {"notes": ["Within 1.5 eV of the Fermi level the density of states, per eV and atom and averaged over about 0.1 eV, is highest (2.54) at +1.35 eV. Within 1.5 eV of the Fermi level it is lowest (0.17) at −0.55 eV."]}, "run_times": {"this_property": ["Our DFT code, r²SCAN single point with density of states (5 atoms, 7×7×7 k-mesh, 14×14×14 k-mesh for the density of states): 17 s on 4 vCPUs (Intel Xeon)."]}}